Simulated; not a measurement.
{"formula": "Mn2CoGa", "space_group": "Imm2", "property": "Raman spectrum", "method": {"name": "harmonic modes at Γ, from force constants by displacements in r²SCAN", "program": "The DFT code, with our own scripts for the modes and their symmetries", "known_error": "In our tests on 8 metals, half of 23 measured Raman lines were met within 2.1%, but three were 13 to 15% off."}, "notes": ["The lines' areas aren't calculated.", "Scattering by magnons is left out.", "The k-points can move a metal's low modes far: in our tests a denser mesh raised one by half in one metal, and made a large imaginary one real in another.", "The remaining notes are on the crystal's structure and ground state.", "r²SCAN puts the magnetic metals Cr, Fe and Co too low in energy beside many of their compounds, so one that has been made can seem unstable, most of all where that element is among its competing phases.", "r²SCAN can give a metal moments that are too large, or that the real one lacks, and can choose the wrong order.", "r²SCAN's large moments on Mn made several metals' volumes over 5% too large in our tests."], "caution": "Some of these results are doubtful; see the notes after them.", "values": {"lines_allowed_by_symmetry": 9, "strongest_line_cm-1": null, "strongest_line_percent_of_area": null, "strongest_line_efficiency_1e-9_per_cm_per_sr": null, "total_efficiency_1e-9_per_cm_per_sr": null, "lines": [{"frequency_cm-1": 130, "symmetry": "B2", "kinetic_energy_and_motion": "Ga 38%, Mn 31%, Co 31%"}, {"frequency_cm-1": 179, "symmetry": "A1", "kinetic_energy_and_motion": "Ga 54%, Mn 38%"}, {"frequency_cm-1": 193, "symmetry": "B1", "kinetic_energy_and_motion": "Mn 43%, Ga 38%, Co 19%"}, {"frequency_cm-1": 218, "symmetry": "A1", "kinetic_energy_and_motion": "Co 50%, Mn 48%"}, {"frequency_cm-1": 228, "symmetry": "B1", "kinetic_energy_and_motion": "Co 53%, Mn 45%"}, {"frequency_cm-1": 232, "symmetry": "B1", "kinetic_energy_and_motion": "Mn 66%, Ga 30%"}, {"frequency_cm-1": 243, "symmetry": "B2", "kinetic_energy_and_motion": "Mn 54%, Co 45%"}, {"frequency_cm-1": 274, "symmetry": "B2", "kinetic_energy_and_motion": "Mn 68%, Ga 32%"}, {"frequency_cm-1": 277, "symmetry": "A1", "kinetic_energy_and_motion": "Mn 69%, Co 17%"}], "optical_modes_by_where_symmetry_allows_them": {"Raman and infrared": "3A1 + 3B1 + 3B2"}}, "structure": {"cell": {"a": 3.13, "b": 4.135, "c": 8.097}, "sites": [["Mn", "2a", 0, 0, 0], ["Mn", "2b", 0, 0.5, 0.2464], ["Co", "2a", 0, 0, 0.5007], ["Ga", "2b", 0, 0.5, 0.759]], "relaxed_in": "r²SCAN", "starting_structure": "a calculated one from the Materials Project"}, "ground_state": {"method": "r²SCAN", "program": "dft", "energy_above_hull_meV_per_atom": 40, "magnetic_order": "antiferromagnetic", "kind_of_order_is_decided_in_this_method": false}, "notes_on_the_results": {"notes": ["In r²SCAN the crystal has no gap, so any laser would be in resonance.", "A separate calculation of its harmonic spectrum, by frozen waves, found no imaginary mode at its own wavevectors.", "The remaining notes are on the crystal's structure and ground state.", "The crystal's relaxation began in space group F-43m with 4 atoms in the primitive cell, and didn't keep that symmetry.", "The crystal lies 40 meV per atom above another structure of this formula, one from our own calculations in space group Cmcm.", "The magnetic order is undecided, since the order that was lowest in rougher runs has no final run on this structure.", "The pattern of the opposed spins is in doubt, since the order that was lowest in rougher runs seems to lack a change of structure by which the ground state gained.", "Against the structure on which the magnetic orders were first compared, the lowest one's relaxation strains the crystal by up to 35.4% and shifts atoms by up to 0.05 Å."]}, "run_times": {"this_property": ["r²SCAN finite-difference Γ-point phonons with their ground state (8 atoms, 768 k-points, spin-polarised): 18 min on 16 vCPUs (AMD EPYC)."]}}